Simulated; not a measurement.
{"formula": "V2O3(SeO4)2", "space_group": "C2/c", "property": "infrared spectrum", "method": {"name": "r²SCAN, from the harmonic vibrations at Γ and the Born charges", "program": "dft", "known_error": "In our tests of r²SCAN on 200 measured infrared and Raman lines of 41 crystals, half of the frequencies were within 1.6% and nine in ten within 7%, soft ones worst, but no intensity was compared with a measurement."}, "notes": ["By symmetry, the optical modes are 22Ag + 23Bg, seen in Raman spectra alone; and 21Au + 21Bu, seen in infrared spectra alone.", "Only a few kinds of bond are examined in naming a mode's motion, so it may also stretch others.", "The lines are at their harmonic, transverse frequencies. Stability away from Γ wasn't calculated. Intensities are areas, averaged over directions and for a mole of the formula as it's written. A relative one has the largest as 100, and is null where symmetry forbids the line. Brackets give the direction of the field that is absorbed. Only the main shares of the kinetic energy are given.", "The remaining notes are on the crystal's structure and ground state.", "In our tests on thirteen oxides of pentavalent V, the gap in r²SCAN was from 13% narrower than the measured one to 30% wider, and more often wider."], "structure": {"cell": {"a": 15.398, "b": 5.567, "c": 9.815, "beta": 111.54}, "sites": [["V", "8f", 0.1214, 0.0863, 0.2933], ["Se", "8f", 0.1467, 0.3647, 0.5995], ["O", "4e", 0, 0.1123, 0.25], ["O", "8f", 0.0909, 0.4059, 0.1254], ["O", "8f", 0.0956, 0.1095, 0.6181], ["O", "8f", 0.1474, 0.3634, 0.4306], ["O", "8f", 0.1514, 0.1157, 0.9113], ["O", "8f", 0.2445, 0.151, 0.2805]], "relaxed_in": "r²SCAN", "starting_structure": "a calculated one from the Materials Project"}, "values": {"infrared_active_lines": 42, "strongest_line_cm-1": 677, "its_intensity_km_per_mol": 5256, "total_intensity_km_per_mol": 16675, "highest_polar_longitudinal_frequency_cm-1": 1100, "lines": [{"frequency_cm-1": 65, "symmetry": "Ag", "relative_intensity": null, "raman_active": true, "kinetic_energy": "O 50%, Se 33%, V 17%", "motion": "shifts SeO₄ groups"}, {"frequency_cm-1": 73, "symmetry": "Bg", "relative_intensity": null, "raman_active": true, "kinetic_energy": "O 41%, Se 37%, V 22%", "motion": "shifts SeO₄ groups"}, {"frequency_cm-1": 88, "symmetry": "Ag", "relative_intensity": null, "raman_active": true, "kinetic_energy": "O 44%, Se 30%, V 26%"}, {"frequency_cm-1": 90, "symmetry": "Bg", "relative_intensity": null, "raman_active": true, "kinetic_energy": "O 59%, V 30%"}, {"frequency_cm-1": 101, "symmetry": "Bg", "relative_intensity": null, "raman_active": true, "kinetic_energy": "O 50%, Se 34%, V 16%"}, {"frequency_cm-1": 102, "symmetry": "Bu (⊥ b)", "relative_intensity": 0, "raman_active": false, "kinetic_energy": "O 64%, Se 35%", "motion": "shifts SeO₄ groups"}, {"frequency_cm-1": 113, "symmetry": "Bu (⊥ b)", "relative_intensity": 0, "raman_active": false, "kinetic_energy": "O 57%, V 41%", "motion": "turns V₂O₃ groups"}, {"frequency_cm-1": 120, "symmetry": "Au (∥ b)", "relative_intensity": 0, "raman_active": false, "kinetic_energy": "O 73%, Se 19%"}, {"frequency_cm-1": 126, "symmetry": "Ag", "relative_intensity": null, "raman_active": true, "kinetic_energy": "O 58%, V 32%"}, {"frequency_cm-1": 140, "symmetry": "Ag", "relative_intensity": null, "raman_active": true, "kinetic_energy": "O 73%, Se 21%"}, {"frequency_cm-1": 140, "symmetry": "Au (∥ b)", "relative_intensity": 0, "raman_active": false, "kinetic_energy": "O 54%, Se 36%", "motion": "shifts SeO₄ groups"}, {"frequency_cm-1": 141, "symmetry": "Bg", "relative_intensity": null, "raman_active": true, "kinetic_energy": "O 82%"}, {"frequency_cm-1": 143, "symmetry": "Au (∥ b)", "relative_intensity": 0, "raman_active": false, "kinetic_energy": "O 79%"}, {"frequency_cm-1": 154, "symmetry": "Bu (⊥ b)", "relative_intensity": 1, "raman_active": false, "kinetic_energy": "O 76%"}, {"frequency_cm-1": 155, "symmetry": "Bg", "relative_intensity": null, "raman_active": true, "kinetic_energy": "O 50%, V 32%, Se 18%"}, {"frequency_cm-1": 170, "symmetry": "Au (∥ b)", "relative_intensity": 0, "raman_active": false, "kinetic_energy": "O 58%, V 32%"}, {"frequency_cm-1": 175, "symmetry": "Ag", "relative_intensity": null, "raman_active": true, "kinetic_energy": "O 65%, Se 29%"}, {"frequency_cm-1": 179, "symmetry": "Bu (⊥ b)", "relative_intensity": 5, "raman_active": false, "kinetic_energy": "O 54%, Se 31%"}, {"frequency_cm-1": 186, "symmetry": "Bg", "relative_intensity": null, "raman_active": true, "kinetic_energy": "O 75%, Se 24%", "motion": "turns SeO₄ groups"}, {"frequency_cm-1": 194, "symmetry": "Bg", "relative_intensity": null, "raman_active": true, "kinetic_energy": "O 49%, Se 28%, V 23%"}, {"frequency_cm-1": 197, "symmetry": "Au (∥ b)", "relative_intensity": 0, "raman_active": false, "kinetic_energy": "O 61%, Se 29%"}, {"frequency_cm-1": 198, "symmetry": "Ag", "relative_intensity": null, "raman_active": true, "kinetic_energy": "O 63%, Se 22%"}, {"frequency_cm-1": 211, "symmetry": "Bu (⊥ b)", "relative_intensity": 8, "raman_active": false, "kinetic_energy": "O 74%, V 25%"}, {"frequency_cm-1": 211, "symmetry": "Ag", "relative_intensity": null, "raman_active": true, "kinetic_energy": "O 71%, Se 19%"}, {"frequency_cm-1": 219, "symmetry": "Au (∥ b)", "relative_intensity": 0, "raman_active": false, "kinetic_energy": "O 87%", "motion": "turns SeO₄ groups"}, {"frequency_cm-1": 223, "symmetry": "Ag", "relative_intensity": null, "raman_active": true, "kinetic_energy": "O 83%"}, {"frequency_cm-1": 228, "symmetry": "Bg", "relative_intensity": null, "raman_active": true, "kinetic_energy": "O 70%, Se 15%, V 15%"}, {"frequency_cm-1": 233, "symmetry": "Bu (⊥ b)", "relative_intensity": 6, "raman_active": false, "kinetic_energy": "O 74%, V 22%"}, {"frequency_cm-1": 240, "symmetry": "Bu (⊥ b)", "relative_intensity": 17, "raman_active": false, "kinetic_energy": "O 64%, V 20%, Se 16%"}, {"frequency_cm-1": 256, "symmetry": "Au (∥ b)", "relative_intensity": 0, "raman_active": false, "kinetic_energy": "O 67%, Se 21%"}, {"frequency_cm-1": 265, "symmetry": "Bg", "relative_intensity": null, "raman_active": true, "kinetic_energy": "O 67%, V 29%"}, {"frequency_cm-1": 282, "symmetry": "Bu (⊥ b)", "relative_intensity": 11, "raman_active": false, "kinetic_energy": "O 76%, V 23%"}, {"frequency_cm-1": 284, "symmetry": "Ag", "relative_intensity": null, "raman_active": true, "kinetic_energy": "O 76%, V 17%"}, {"frequency_cm-1": 289, "symmetry": "Bg", "relative_intensity": null, "raman_active": true, "kinetic_energy": "O 89%"}, {"frequency_cm-1": 301, "symmetry": "Au (∥ b)", "relative_intensity": 0, "raman_active": false, "kinetic_energy": "O 89%"}, {"frequency_cm-1": 313, "symmetry": "Ag", "relative_intensity": null, "raman_active": true, "kinetic_energy": "O 70%, Se 18%", "motion": "bends SeO₄ groups"}, {"frequency_cm-1": 316, "symmetry": "Bu (⊥ b)", "relative_intensity": 8, "raman_active": false, "kinetic_energy": "O 66%, V 19%, Se 15%"}, {"frequency_cm-1": 318, "symmetry": "Au (∥ b)", "relative_intensity": 11, "raman_active": false, "kinetic_energy": "O 84%", "motion": "bends SeO₄ groups"}, {"frequency_cm-1": 331, "symmetry": "Ag", "relative_intensity": null, "raman_active": true, "kinetic_energy": "O 85%", "motion": "bends SeO₄ groups"}, {"frequency_cm-1": 339, "symmetry": "Au (∥ b)", "relative_intensity": 0, "raman_active": false, "kinetic_energy": "O 87%"}, {"frequency_cm-1": 348, "symmetry": "Bg", "relative_intensity": null, "raman_active": true, "kinetic_energy": "O 68%, V 26%"}, {"frequency_cm-1": 355, "symmetry": "Bg", "relative_intensity": null, "raman_active": true, "kinetic_energy": "O 80%"}, {"frequency_cm-1": 358, "symmetry": "Au (∥ b)", "relative_intensity": 2, "raman_active": false, "kinetic_energy": "O 55%, V 29%, Se 16%"}, {"frequency_cm-1": 358, "symmetry": "Ag", "relative_intensity": null, "raman_active": true, "kinetic_energy": "O 98%", "motion": "bends V₂O₃ groups"}, {"frequency_cm-1": 360, "symmetry": "Bu (⊥ b)", "relative_intensity": 17, "raman_active": false, "kinetic_energy": "O 85%", "motion": "bends V₂O₃ groups"}, {"frequency_cm-1": 373, "symmetry": "Bu (⊥ b)", "relative_intensity": 2, "raman_active": false, "kinetic_energy": "O 88%"}, {"frequency_cm-1": 383, "symmetry": "Bg", "relative_intensity": null, "raman_active": true, "kinetic_energy": "O 89%"}, {"frequency_cm-1": 385, "symmetry": "Au (∥ b)", "relative_intensity": 3, "raman_active": false, "kinetic_energy": "O 81%"}, {"frequency_cm-1": 387, "symmetry": "Bu (⊥ b)", "relative_intensity": 0, "raman_active": false, "kinetic_energy": "O 84%", "motion": "bends SeO₄ groups"}, {"frequency_cm-1": 389, "symmetry": "Ag", "relative_intensity": null, "raman_active": true, "kinetic_energy": "O 72%, V 19%", "motion": "bends SeO₄ groups"}, {"frequency_cm-1": 399, "symmetry": "Au (∥ b)", "relative_intensity": 1, "raman_active": false, "kinetic_energy": "O 84%, V 15%"}, {"frequency_cm-1": 402, "symmetry": "Bu (⊥ b)", "relative_intensity": 2, "raman_active": false, "kinetic_energy": "O 81%"}, {"frequency_cm-1": 405, "symmetry": "Bg", "relative_intensity": null, "raman_active": true, "kinetic_energy": "O 73%", "motion": "bends SeO₄ groups"}, {"frequency_cm-1": 426, "symmetry": "Bg", "relative_intensity": null, "raman_active": true, "kinetic_energy": "O 90%", "motion": "bends SeO₄ groups"}, {"frequency_cm-1": 434, "symmetry": "Ag", "relative_intensity": null, "raman_active": true, "kinetic_energy": "O 88%"}, {"frequency_cm-1": 454, "symmetry": "Ag", "relative_intensity": null, "raman_active": true, "kinetic_energy": "O 64%, V 31%"}, {"frequency_cm-1": 467, "symmetry": "Au (∥ b)", "relative_intensity": 4, "raman_active": false, "kinetic_energy": "O 54%, V 41%"}, {"frequency_cm-1": 484, "symmetry": "Bg", "relative_intensity": null, "raman_active": true, "kinetic_energy": "O 88%", "motion": "bends SeO₄ groups"}, {"frequency_cm-1": 491, "symmetry": "Bu (⊥ b)", "relative_intensity": 10, "raman_active": false, "kinetic_energy": "O 82%", "motion": "bends SeO₄ groups"}, {"frequency_cm-1": 492, "symmetry": "Ag", "relative_intensity": null, "raman_active": true, "kinetic_energy": "O 74%", "motion": "bends SeO₄ groups"}, {"frequency_cm-1": 497, "symmetry": "Bu (⊥ b)", "relative_intensity": 12, "raman_active": false, "kinetic_energy": "O 81%", "motion": "bends SeO₄ groups"}, {"frequency_cm-1": 507, "symmetry": "Bg", "relative_intensity": null, "raman_active": true, "kinetic_energy": "O 76%", "motion": "bends SeO₄ groups"}, {"frequency_cm-1": 509, "symmetry": "Au (∥ b)", "relative_intensity": 3, "raman_active": false, "kinetic_energy": "O 46%, V 45%"}, {"frequency_cm-1": 513, "symmetry": "Au (∥ b)", "relative_intensity": 0, "raman_active": false, "kinetic_energy": "O 86%", "motion": "bends SeO₄ groups"}, {"frequency_cm-1": 519, "symmetry": "Ag", "relative_intensity": null, "raman_active": true, "kinetic_energy": "O 55%, V 39%"}, {"frequency_cm-1": 677, "symmetry": "Bu (⊥ b)", "relative_intensity": 100, "raman_active": false, "kinetic_energy": "O 90%"}, {"frequency_cm-1": 682, "symmetry": "Bg", "relative_intensity": null, "raman_active": true, "kinetic_energy": "O 85%"}, {"frequency_cm-1": 761, "symmetry": "Bu (⊥ b)", "relative_intensity": 32, "raman_active": false, "kinetic_energy": "O 81%, Se 18%", "motion": "stretches Se–O antisymmetrically"}, {"frequency_cm-1": 762, "symmetry": "Ag", "relative_intensity": null, "raman_active": true, "kinetic_energy": "O 80%, Se 19%", "motion": "stretches Se–O antisymmetrically"}, {"frequency_cm-1": 765, "symmetry": "Au (∥ b)", "relative_intensity": 12, "raman_active": false, "kinetic_energy": "O 80%, Se 18%", "motion": "stretches Se–O antisymmetrically"}, {"frequency_cm-1": 773, "symmetry": "Ag", "relative_intensity": null, "raman_active": true, "kinetic_energy": "O 79%, Se 19%", "motion": "stretches Se–O antisymmetrically"}, {"frequency_cm-1": 774, "symmetry": "Bg", "relative_intensity": null, "raman_active": true, "kinetic_energy": "O 82%, Se 17%", "motion": "stretches Se–O antisymmetrically"}, {"frequency_cm-1": 826, "symmetry": "Au (∥ b)", "relative_intensity": 12, "raman_active": false, "kinetic_energy": "O 92%", "motion": "stretches Se–O"}, {"frequency_cm-1": 829, "symmetry": "Bu (⊥ b)", "relative_intensity": 7, "raman_active": false, "kinetic_energy": "O 94%", "motion": "stretches Se–O"}, {"frequency_cm-1": 832, "symmetry": "Bg", "relative_intensity": null, "raman_active": true, "kinetic_energy": "O 92%", "motion": "stretches Se–O"}, {"frequency_cm-1": 855, "symmetry": "Ag", "relative_intensity": null, "raman_active": true, "kinetic_energy": "O 94%", "motion": "stretches Se–O"}, {"frequency_cm-1": 873, "symmetry": "Au (∥ b)", "relative_intensity": 2, "raman_active": false, "kinetic_energy": "O 81%, Se 18%", "motion": "stretches Se–O antisymmetrically"}, {"frequency_cm-1": 896, "symmetry": "Bg", "relative_intensity": null, "raman_active": true, "kinetic_energy": "O 88%", "motion": "stretches Se–O"}, {"frequency_cm-1": 909, "symmetry": "Bu (⊥ b)", "relative_intensity": 6, "raman_active": false, "kinetic_energy": "O 85%", "motion": "stretches Se–O antisymmetrically"}, {"frequency_cm-1": 917, "symmetry": "Ag", "relative_intensity": null, "raman_active": true, "kinetic_energy": "O 82%, Se 18%", "motion": "stretches Se–O antisymmetrically"}, {"frequency_cm-1": 925, "symmetry": "Au (∥ b)", "relative_intensity": 11, "raman_active": false, "kinetic_energy": "O 84%, Se 15%", "motion": "stretches Se–O"}, {"frequency_cm-1": 935, "symmetry": "Bu (⊥ b)", "relative_intensity": 0, "raman_active": false, "kinetic_energy": "O 86%", "motion": "stretches Se–O antisymmetrically"}, {"frequency_cm-1": 954, "symmetry": "Bg", "relative_intensity": null, "raman_active": true, "kinetic_energy": "O 82%", "motion": "stretches Se–O antisymmetrically"}, {"frequency_cm-1": 1084, "symmetry": "Bu (⊥ b)", "relative_intensity": 4, "raman_active": false, "kinetic_energy": "O 78%, V 22%", "motion": "stretches V–O"}, {"frequency_cm-1": 1088, "symmetry": "Ag", "relative_intensity": null, "raman_active": true, "kinetic_energy": "O 76%, V 24%", "motion": "stretches V–O"}, {"frequency_cm-1": 1089, "symmetry": "Au (∥ b)", "relative_intensity": 4, "raman_active": false, "kinetic_energy": "O 76%, V 24%", "motion": "stretches V–O"}, {"frequency_cm-1": 1096, "symmetry": "Bg", "relative_intensity": null, "raman_active": true, "kinetic_energy": "O 77%, V 23%", "motion": "stretches V–O"}]}, "ground_state": {"method": "r²SCAN", "program": "dft", "energy_above_hull_meV_per_atom": 28, "magnetic_order": "none"}, "notes_on_the_results": {"notes": ["The Born charges, as means over directions and each element's atoms, are 5.42 for V, 4.37 for Se and −1.78 for O. A line's dipole needn't follow from the mean Born charges, since their principal values run from 3.32 to 7.36 for V and from −7.44 to −0.43 for O."]}, "run_times": {"this_property": ["r²SCAN DFPT Γ-point phonons, permittivity and Born charges with their ground state (30 atoms, 36 k-points, further k-points of its own for the field's response): 6 s on one H100 GPU."]}}